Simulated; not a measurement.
{"formula": "Rb3Mg2Cl7", "space_group": "I4/mmm", "property": "band gap", "method": {"name": "HSE06, without phonons or spin–orbit coupling, but for the values that name the coupling", "program": "dft"}, "notes": ["Coordinates of k are in the reciprocal axes of the conventional cell."], "structure": {"cell": {"a": 4.964, "c": 25.958}, "sites": [["Rb", "2a", 0, 0, 0], ["Rb", "4e", 0, 0, 0.1826], ["Mg", "4e", 0, 0, 0.4026], ["Cl", "2b", 0, 0, 0.5], ["Cl", "4e", 0, 0, 0.3074], ["Cl", "8g", 0, 0.5, 0.0945]], "relaxed_in": "r²SCAN+rVV10", "starting_structure": "a calculated one, made by putting other elements into a structure from the Materials Project or the Crystallography Open Database and relaxing it with the learned potential PET-OMat"}, "values": {"band_gap_eV": 6.16, "gap_type": "indirect", "valence_top_at": "zone-boundary point k = (0.5, 0.5, 0)", "conduction_bottom_at": "Γ", "least_direct_gap_eV": 6.47, "least_direct_gap_at": "Γ", "band_gap_with_spin_orbit_eV": 6.15}, "ground_state": {"method": "r²SCAN+rVV10", "program": "dft", "energy_above_hull_meV_per_atom": 0, "band_gap_eV": 5.52, "magnetic_order": "none"}, "notes_on_the_results": {"notes": ["The gap with spin–orbit coupling is HSE06's, less the 0.01 eV that the coupling takes from the gap in r²SCAN on this structure."], "on_the_method": {"known_error": "In our tests on 19 halides to which it gave over 6 eV, HSE06 was 2 eV narrower than the measured gap on average."}}, "run_times": {"this_property": ["HSE06 single point with band energies (12 atoms, 25 k-points, bands at 5 k-points): 9 s on 16 vCPUs (AMD EPYC).", "r²SCAN single point, 2 runs (12 atoms): 6 s (49 k-points) and 9 s (128 k-points) on 4 vCPUs (AMD EPYC).", "r²SCAN single point with band energies, 2 runs (12 atoms, 49 k-points): 8 s (bands at 14 k-points) and 15 s (bands at 49 k-points) on 4 vCPUs (Intel Xeon).", "r²SCAN+SOC single point with band energies (12 atoms, 49 k-points, with a search for the band edges over many further k-points): 10 s on 16 vCPUs (AMD EPYC).", "Together these used 7.6 vCPU-minutes.", "Of these, the runs added for a study of the band edges with spin–orbit coupling (methods run: r²SCAN, r²SCAN+SOC) used 5.2 vCPU-minutes.", "A calculation may also rest on runs that weren't added for it."]}}